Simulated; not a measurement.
{"series": "Core levels of the products of the adsorption of MoF6 on the metals, nitrides and oxides that meet in selective deposition", "what_changes": "the surface", "about": "These values are gathered from the members' own records, and the series may have further members that aren't given here. A pair of members is compared in the methods that have both. The methods disagree on it if two put it in opposite orders, each by more than any stated margin, and it's otherwise too close to tell if one is within that margin. Signs are counted likewise. A percentage is null where the mean size is within the margin. Agreement between methods doesn't show that they're right.", "quantities": [{"quantity": "Mo 3d5/2 binding energy from the Fermi level, in eV", "methods_and_checks": ["Plane-wave PAW DFT in VASP 6.6.1, as the difference of total energies with and without a core hole, corrected on a surface for the hole's periodic images. Each functional takes the same structure, which r²SCAN+rVV10 in our DFT code relaxed, mostly from a learned potential's proposal. Each element's binding energies are tied to one measured line, so the functionals' agreement on their size shows little, and it's their changes between members that test them. The runs have a frozen core, and on our test molecules r²SCAN's 2p shifts of Al, Si, P and S were on average 6 to 7% larger than all-electron PySCF's, by up to 0.6 eV, and some metals' were off by as large a share or more. A small shift whose initial- and final-state parts nearly cancel can be off by a larger one. A member with unlike atoms of an element gives the sort that its note names. Unless the quantity names an element, that atom can be of another element from one member to the next, as the one that binds comes first. Outside metals each face has its own zero, its vacuum level, so a change of binding energy between faces includes that of their potentials, and spectra wouldn't show it as it stands. Members can differ in their site and coverage, and their own records have the known errors."], "members": [{"member": "bare Co(0001)", "note": "3d5/2 of Mo in F5Mo, bonded to 5 F, and to Co of the surface; its own record has a doubt; its sort is unchecked against measurements", "r²SCAN": 229.71, "RPBE": 229.76, "PBEsol": 229.85}, {"member": "bare Mo(110)", "note": "3d5/2 of Mo in F4Mo, bonded to 4 F, and to Mo of the surface; its sort is unchecked against measurements", "r²SCAN": 228.96, "RPBE": 228.88, "PBEsol": 228.9}, {"member": "Mo(110), with half a layer of O in threefold hollows (2×1)", "note": "3d5/2 of Mo in F4Mo, bonded to 4 F, and to 2 O of the surface; its sort is unchecked against measurements", "r²SCAN": 230.63, "RPBE": 230.44, "PBEsol": 230.43}, {"member": "bare W(110)", "note": "3d5/2 of Mo in F4Mo, bonded to 4 F, and to W of the surface; its sort is unchecked against measurements", "r²SCAN": 228.73, "RPBE": 228.77, "PBEsol": 228.82}], "agreement": {"margin": 0.1, "all methods": {"on_each_member's_sign": {"agree": 4, "disagree": 0}, "on_each_pair's_order": {"agree": 5, "disagree": 0, "too_close_to_tell": 1}}, "RPBE against r²SCAN": {"on_each_member's_sign": {"agree": 4, "disagree": 0}, "on_each_pair's_order": {"agree": 6, "disagree": 0}, "mean_difference": -0.045, "mean_absolute_difference_as_percent_of_the_mean_size": 0.0, "mean_absolute_difference_in_changes_between_members_as_percent_of_their_mean_size": 13.0}, "PBEsol against r²SCAN": {"on_each_member's_sign": {"agree": 4, "disagree": 0}, "on_each_pair's_order": {"agree": 5, "disagree": 0, "too_close_to_tell": 1}, "mean_difference": -0.0075, "mean_absolute_difference_as_percent_of_the_mean_size": 0.1, "mean_absolute_difference_in_changes_between_members_as_percent_of_their_mean_size": 18.1}}}, {"quantity": "shift from free MoF6's Mo bonded to 6 F, in eV", "methods_and_checks": ["Plane-wave PAW DFT in VASP 6.6.1, as the difference of total energies with and without a core hole, corrected on a surface for the hole's periodic images. Each functional takes the same structure, which r²SCAN+rVV10 in our DFT code relaxed, mostly from a learned potential's proposal. Each element's binding energies are tied to one measured line, so the functionals' agreement on their size shows little, and it's their changes between members that test them. The runs have a frozen core, and on our test molecules r²SCAN's 2p shifts of Al, Si, P and S were on average 6 to 7% larger than all-electron PySCF's, by up to 0.6 eV, and some metals' were off by as large a share or more. A small shift whose initial- and final-state parts nearly cancel can be off by a larger one. A member with unlike atoms of an element gives the sort that its note names. Unless the quantity names an element, that atom can be of another element from one member to the next, as the one that binds comes first. Outside metals each face has its own zero, its vacuum level, so a change of binding energy between faces includes that of their potentials, and spectra wouldn't show it as it stands. Members can differ in their site and coverage, and their own records have the known errors."], "members": [{"member": "bare Co(0001)", "note": "3d5/2 of Mo in F5Mo, bonded to 5 F, and to Co of the surface; counted from free MoF6's Mo bonded to 6 F; its own record has a doubt; its sort is unchecked against measurements", "r²SCAN": -8.95, "RPBE": -8.37, "PBEsol": -7.96}, {"member": "bare Mo(110)", "note": "3d5/2 of Mo in F4Mo, bonded to 4 F, and to Mo of the surface; counted from free MoF6's Mo bonded to 6 F; its sort is unchecked against measurements", "r²SCAN": -10.08, "RPBE": -9.6, "PBEsol": -9.27}, {"member": "Mo(110), with half a layer of O in threefold hollows (2×1)", "note": "3d5/2 of Mo in F4Mo, bonded to 4 F, and to 2 O of the surface; counted from free MoF6's Mo bonded to 6 F; its sort is unchecked against measurements", "r²SCAN": -7.95, "RPBE": -7.58, "PBEsol": -7.32}, {"member": "bare W(110)", "note": "3d5/2 of Mo in F4Mo, bonded to 4 F, and to W of the surface; counted from free MoF6's Mo bonded to 6 F; its sort is unchecked against measurements", "r²SCAN": -10.03, "RPBE": -9.47, "PBEsol": -9.18}], "agreement": {"margin": 0.1, "all methods": {"on_each_member's_sign": {"agree": 4, "disagree": 0}, "on_each_pair's_order": {"agree": 5, "disagree": 0, "too_close_to_tell": 1}}, "RPBE against r²SCAN": {"on_each_member's_sign": {"agree": 4, "disagree": 0}, "on_each_pair's_order": {"agree": 5, "disagree": 0, "too_close_to_tell": 1}, "mean_difference": 0.497, "mean_absolute_difference_as_percent_of_the_mean_size": 5.4, "mean_absolute_difference_in_changes_between_members_as_percent_of_their_mean_size": 9.5}, "PBEsol against r²SCAN": {"on_each_member's_sign": {"agree": 4, "disagree": 0}, "on_each_pair's_order": {"agree": 5, "disagree": 0, "too_close_to_tell": 1}, "mean_difference": 0.82, "mean_absolute_difference_as_percent_of_the_mean_size": 8.9, "mean_absolute_difference_in_changes_between_members_as_percent_of_their_mean_size": 15.0}}}, {"quantity": "F 1s binding energy from the Fermi level, in eV", "methods_and_checks": ["Plane-wave PAW DFT in VASP 6.6.1, as the difference of total energies with and without a core hole, corrected on a surface for the hole's periodic images. Each functional takes the same structure, which r²SCAN+rVV10 in our DFT code relaxed, mostly from a learned potential's proposal. Each element's binding energies are tied to one measured line, so the functionals' agreement on their size shows little, and it's their changes between members that test them. The runs have a frozen core, and on our test molecules r²SCAN's 2p shifts of Al, Si, P and S were on average 6 to 7% larger than all-electron PySCF's, by up to 0.6 eV, and some metals' were off by as large a share or more. A small shift whose initial- and final-state parts nearly cancel can be off by a larger one. A member with unlike atoms of an element gives the sort that its note names. Unless the quantity names an element, that atom can be of another element from one member to the next, as the one that binds comes first. Outside metals each face has its own zero, its vacuum level, so a change of binding energy between faces includes that of their potentials, and spectra wouldn't show it as it stands. Members can differ in their site and coverage, and their own records have the known errors."], "members": [{"member": "bare Co(0001)", "note": "1s of F, bonded to 3 Co of the surface; its sort is unchecked against measurements", "r²SCAN": 683.67, "RPBE": 683.59, "PBEsol": 683.72}, {"member": "bare Mo(110)", "note": "1s of F, bonded to 3 Mo of the surface; its sort is unchecked against measurements", "r²SCAN": 684.65, "RPBE": 684.6, "PBEsol": 684.73}, {"member": "Mo(110), with half a layer of O in threefold hollows (2×1)", "note": "1s of F, bonded to 3 Mo of the surface; its sort is unchecked against measurements", "r²SCAN": 684.57, "RPBE": 684.51, "PBEsol": 684.67}, {"member": "bare W(110)", "note": "1s of F, bonded to 3 W of the surface; its sort is unchecked against measurements", "r²SCAN": 684.8, "RPBE": 684.82, "PBEsol": 684.93}], "agreement": {"margin": 0.1, "all methods": {"on_each_member's_sign": {"agree": 4, "disagree": 0}, "on_each_pair's_order": {"agree": 5, "disagree": 0, "too_close_to_tell": 1}}, "RPBE against r²SCAN": {"on_each_member's_sign": {"agree": 4, "disagree": 0}, "on_each_pair's_order": {"agree": 5, "disagree": 0, "too_close_to_tell": 1}, "mean_difference": -0.0425, "mean_absolute_difference_as_percent_of_the_mean_size": 0.0, "mean_absolute_difference_in_changes_between_members_as_percent_of_their_mean_size": 8.9}, "PBEsol against r²SCAN": {"on_each_member's_sign": {"agree": 4, "disagree": 0}, "on_each_pair's_order": {"agree": 5, "disagree": 0, "too_close_to_tell": 1}, "mean_difference": 0.09, "mean_absolute_difference_as_percent_of_the_mean_size": 0.0, "mean_absolute_difference_in_changes_between_members_as_percent_of_their_mean_size": 7.5}}}, {"quantity": "shift from free MoF6's F bonded to Mo, in eV", "methods_and_checks": ["Plane-wave PAW DFT in VASP 6.6.1, as the difference of total energies with and without a core hole, corrected on a surface for the hole's periodic images. Each functional takes the same structure, which r²SCAN+rVV10 in our DFT code relaxed, mostly from a learned potential's proposal. Each element's binding energies are tied to one measured line, so the functionals' agreement on their size shows little, and it's their changes between members that test them. The runs have a frozen core, and on our test molecules r²SCAN's 2p shifts of Al, Si, P and S were on average 6 to 7% larger than all-electron PySCF's, by up to 0.6 eV, and some metals' were off by as large a share or more. A small shift whose initial- and final-state parts nearly cancel can be off by a larger one. A member with unlike atoms of an element gives the sort that its note names. Unless the quantity names an element, that atom can be of another element from one member to the next, as the one that binds comes first. Outside metals each face has its own zero, its vacuum level, so a change of binding energy between faces includes that of their potentials, and spectra wouldn't show it as it stands. Members can differ in their site and coverage, and their own records have the known errors."], "members": [{"member": "bare Co(0001)", "note": "1s of F, bonded to 3 Co of the surface; counted from free MoF6's F bonded to Mo; its sort is unchecked against measurements", "r²SCAN": -4.46, "RPBE": -4.51, "PBEsol": -4.27}, {"member": "bare Mo(110)", "note": "1s of F, bonded to 3 Mo of the surface; counted from free MoF6's F bonded to Mo; its sort is unchecked against measurements", "r²SCAN": -3.86, "RPBE": -3.83, "PBEsol": -3.63}, {"member": "Mo(110), with half a layer of O in threefold hollows (2×1)", "note": "1s of F, bonded to 3 Mo of the surface; counted from free MoF6's F bonded to Mo; its sort is unchecked against measurements", "r²SCAN": -3.48, "RPBE": -3.47, "PBEsol": -3.27}, {"member": "bare W(110)", "note": "1s of F, bonded to 3 W of the surface; counted from free MoF6's F bonded to Mo; its sort is unchecked against measurements", "r²SCAN": -3.43, "RPBE": -3.38, "PBEsol": -3.25}, {"member": "β-Si₃N₄(0001) with 6.0 NH₂ and 6.0 NH per nm²", "note": "1s of F, bonded to Si of the surface; counted from free MoF6's F bonded to Mo; its sort is unchecked against measurements", "r²SCAN": -3.41, "HSE06": -3.57, "PBEsol": -3.44}], "agreement": {"margin": 0.1, "all methods": {"on_each_member's_sign": {"agree": 5, "disagree": 0}, "on_each_pair's_order": {"agree": 7, "disagree": 0, "too_close_to_tell": 3}}, "PBEsol against r²SCAN": {"on_each_member's_sign": {"agree": 5, "disagree": 0}, "on_each_pair's_order": {"agree": 7, "disagree": 0, "too_close_to_tell": 3}, "mean_difference": 0.156, "mean_absolute_difference_as_percent_of_the_mean_size": 4.5, "mean_absolute_difference_in_changes_between_members_as_percent_of_their_mean_size": 21.7}, "RPBE against r²SCAN": {"on_each_member's_sign": {"agree": 4, "disagree": 0}, "on_each_pair's_order": {"agree": 5, "disagree": 0, "too_close_to_tell": 1}, "mean_difference": 0.01, "mean_absolute_difference_as_percent_of_the_mean_size": 0.9, "mean_absolute_difference_in_changes_between_members_as_percent_of_their_mean_size": 9.2}}}, {"quantity": "shift from the substrate's own line, of a surface atom that the species has changed, in eV", "methods_and_checks": ["Plane-wave PAW DFT in VASP 6.6.1, as the difference of total energies with and without a core hole, corrected on a surface for the hole's periodic images. Each functional takes the same structure, which r²SCAN+rVV10 in our DFT code relaxed, mostly from a learned potential's proposal. Each element's binding energies are tied to one measured line, so the functionals' agreement on their size shows little, and it's their changes between members that test them. The runs have a frozen core, and on our test molecules r²SCAN's 2p shifts of Al, Si, P and S were on average 6 to 7% larger than all-electron PySCF's, by up to 0.6 eV, and some metals' were off by as large a share or more. A small shift whose initial- and final-state parts nearly cancel can be off by a larger one. A member with unlike atoms of an element gives the sort that its note names. Unless the quantity names an element, that atom can be of another element from one member to the next, as the one that binds comes first. Outside metals each face has its own zero, its vacuum level, so a change of binding energy between faces includes that of their potentials, and spectra wouldn't show it as it stands. Members can differ in their site and coverage, and their own records have the known errors."], "members": [{"member": "bare Co(0001)", "note": "2p3/2 of surface Co bonded to 9 Co, and to F of the species; its own record has a doubt; its sort is unchecked against measurements", "r²SCAN": -0.18, "RPBE": -0.23, "PBEsol": -0.23}, {"member": "bare Mo(110)", "note": "3d5/2 of surface Mo bonded to 10 Mo, and to F of the species; its sort is unchecked against measurements", "r²SCAN": -0.11, "RPBE": -0.13, "PBEsol": -0.11}, {"member": "Mo(110), with half a layer of O in threefold hollows (2×1)", "note": "3d5/2 of surface Mo bonded to 10 Mo, and to F of the species; its sort is unchecked against measurements", "r²SCAN": 0.18, "RPBE": 0.14, "PBEsol": 0.14}, {"member": "bare W(110)", "note": "4f7/2 of surface W bonded to 10 W, and to F of the species; its sort is unchecked against measurements", "r²SCAN": 0.02, "RPBE": 0.03, "PBEsol": 0.03}, {"member": "β-Si₃N₄(0001) with 6.0 NH₂ and 6.0 NH per nm²", "note": "2p3/2 of surface Si bonded to 3 N, and to F of the species; its sort is unchecked against measurements", "r²SCAN": 0.63, "HSE06": 0.64, "PBEsol": 0.58}], "agreement": {"margin": 0.1, "all methods": {"on_each_member's_sign": {"agree": 4, "disagree": 0, "too_close_to_tell": 1}, "on_each_pair's_order": {"agree": 9, "disagree": 0, "too_close_to_tell": 1}}, "PBEsol against r²SCAN": {"on_each_member's_sign": {"agree": 4, "disagree": 0, "too_close_to_tell": 1}, "on_each_pair's_order": {"agree": 9, "disagree": 0, "too_close_to_tell": 1}, "mean_difference": -0.026, "mean_absolute_difference_as_percent_of_the_mean_size": 13.4, "mean_absolute_difference_in_changes_between_members_as_percent_of_their_mean_size": 8.9}, "RPBE against r²SCAN": {"on_each_member's_sign": {"agree": 3, "disagree": 0, "too_close_to_tell": 1}, "on_each_pair's_order": {"agree": 5, "disagree": 0, "too_close_to_tell": 1}, "mean_difference": -0.025, "mean_absolute_difference_as_percent_of_the_mean_size": 24.5, "mean_absolute_difference_in_changes_between_members_as_percent_of_their_mean_size": 16.5}}}]}